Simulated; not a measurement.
{"formula": "TaNb3(PO4)6", "space_group": "R3", "property": "piezoelectric response", "method": {"name": "PBEsol+U (U = 3.5 eV on Nb), from the Berry phases and stresses of strained cells, the Born charges and the vibrations at Γ, at 0 K", "program": "dft", "known_error": "In our tests of r²SCAN on three crystals like wurtzite, d₃₃ was 2 to 20% from the measured one, and a soft crystal's coefficients, or those whose electrons' and atoms' parts largely cancel, can be much further off; none of those tests was on a magnet or was in PBEsol+U."}, "notes": ["The values leave out spin–orbit coupling.", "The remaining notes are on the crystal's structure and ground state.", "r²SCAN can choose the wrong magnetic order, or give one to a crystal that really has none."], "caution": "The crystal's structure or ground state is in some doubt; see the notes after the results.", "structure": {"cell": {"a": 8.785, "c": 21.978}, "sites": [["Ta", "3a", 0, 0, -0.0007], ["Nb", "3a", 0, 0, 0.2169], ["Nb", "3a", 0, 0, 0.4982], ["Nb", "3a", 0, 0, 0.7158], ["P", "9b", -0.0011, 0.2838, 0.1084], ["P", "9b", 0.0038, 0.7177, 0.6067], ["O", "9b", 0.0235, 0.1972, 0.7659], ["O", "9b", 0.0184, 0.19, 0.0522], ["O", "9b", 0.0311, 0.8264, 0.2675], ["O", "9b", 0.0364, 0.8306, 0.5503], ["O", "9b", 0.1573, 0.6821, 0.3299], ["O", "9b", 0.1645, 0.6931, 0.6159], ["O", "9b", 0.1651, 0.4626, 0.1135], ["O", "9b", 0.16, 0.4612, 0.8318]], "relaxed_in": "r²SCAN", "starting_structure": "a guess, made by putting other elements into another crystal's structure, and relaxing or resizing it with learned potentials"}, "values": {"largest_longitudinal_e_C_per_m2": null, "largest_longitudinal_d_pC_per_N": null, "largest_shear_d_pC_per_N": null, "size_of_hydrostatic_d_pC_per_N": null, "largest_longitudinal_g_mV_m_per_N": null, "largest_thickness_coupling_k2_percent": null, "largest_shear_thickness_coupling_k2_percent": null, "largest_clamped_film_e31f_C_per_m2": null, "largest_harvesting_figure_GPa": null, "e_C_per_m2": null, "d_pC_per_N": null}, "ground_state": {"method": "r²SCAN", "program": "dft", "energy_above_hull_meV_per_atom": 0, "magnetic_order": "ferromagnetic"}, "notes_on_the_results": {"notes": ["For one entry of the Born tensor of the site P2, PBEsol+U, on its own structure, gives 4.27 e and HSE06 gives 2.17 e. So large a difference is rare in our runs, and either calculation's Born charges may be far off, as may any figure that rests on them.", "No reliable coefficients were found. In r²SCAN the gap is under 0.3 eV, so the crystal was relaxed again in PBEsol+U, with a U of 3.5 eV on Nb. These results are for that crystal, and the structure that is given is the one from which it began. The new cell is 0.8% larger, and its gap on the k-mesh is 1.31 eV. A vibration at Γ is imaginary, at 94i cm⁻¹, so in PBEsol+U the crystal would distort, unless zero-point motion or heat holds it. The response to a strain is given only at a minimum. That vibration's kinetic energy is 89% O.", "The remaining notes are on the crystal's structure and ground state.", "Without a U, the gap in r²SCAN of a compound with moments on an open d shell can be several times too narrow."]}, "run_times": {"this_property": ["PBEsol+U single point, 2 runs (34 atoms, 3×3×3 k-mesh, spin-polarised): 41 to 59 s each on 4 vCPUs (Intel Xeon).", "PBEsol+U single point (34 atoms, 98 k-points, spin-polarised): 24 s on 16 vCPUs (Intel Xeon).", "PBEsol+U search for the lowest filling of the orbitals (34 atoms, 9 k-points, spin-polarised, light settings): 6.1 min on 4 vCPUs (Intel Xeon).", "PBEsol+U relaxation (34 atoms, 50 k-points, spin-polarised, 12 steps): 32 s on 16 vCPUs (AMD EPYC).", "PBEsol+U single point with band energies, 3 runs (34 atoms, 98 k-points, spin-polarised): from 66 s (bands at 33 k-points) to 78 s (bands at 30 k-points) on 16 vCPUs (Intel Xeon), summing to 3.6 min.", "PBEsol+U DFPT Γ-point phonons, permittivity and Born charges with their ground state (34 atoms, 4×4×4 k-mesh, 4×4×4 k-mesh for the field's response in a reduced basis, spin-polarised): 2.2 h on 32 vCPUs (Intel Xeon).", "Together these used 74 vCPU-hours."]}}